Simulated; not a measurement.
{"formula": "SrZn2Sb2", "space_group": "P-3m1", "property": "point defect", "of": {"defect": "Li on Zn's site"}, "method": {"name": "HSE06 supercell at one k-point, with the atoms held where r²SCAN+rVV10 left them after a search in PBEsol, and corrected for its size", "program": "VASP 6.6.1, with our DFT code for the band gap and the permittivities, and pydefect 0.10.1 for the correction", "known_error": "Only two deep acceptors' levels were checked, which were 0.06 and 0.13 eV deeper than measured; those tests had no host whose gap r²SCAN closes."}, "notes": ["Charges from +1 to −1 were calculated, in a supercell of 50 atoms whose images lie 10.9 Å apart. There, at one mean-value k-point, away from Γ, VASP relaxed eight defect structures with PBEsol, and then, with r²SCAN+rVV10, the best at each charge that the defect held. A relaxation stops, often at its first step in the second functional, once it is predicted to gain under 4 meV more in the first or 8 meV in the second, and that gain is counted. One that runs out of steps may have up to 50 meV left. The size correction (after Kumagai and Oba) uses a static permittivity of 18 to 21 by axis, from our DFT code's perturbation theory with r²SCAN. That functional gives this crystal next to no gap, so the permittivity is a rough one, from a coarse k-mesh that avoids the points of high symmetry.", "A shallow level's depth isn't the hybrid's own, since the model takes its mass and permittivity from the study in r²SCAN."], "caution": "Some of these results are doubtful; see the notes after them.", "structure": {"cell": {"a": 4.486, "c": 7.684}, "sites": [["Sr", "1a", 0, 0, 0], ["Zn", "2d", "1/3", "2/3", 0.3669], ["Sb", "2d", "1/3", "2/3", 0.729]], "relaxed_in": "r²SCAN+rVV10", "starting_structure": "a measured one from the Crystallography Open Database"}, "values": {"host_band_gap_eV": 0.38, "stable_charges": [0, -1], "transition_levels": [{"charges": "0/-1", "above_valence_band_eV": 0.01, "below_conduction_band_eV": 0.36, "kind": "shallow acceptor"}]}, "ground_state": {"method": "r²SCAN+rVV10", "program": "our DFT code", "energy_above_hull_meV_per_atom": 0, "magnetic_order": "none"}, "notes_on_the_results": {"notes": ["VASP then ran HSE06 on two of the defect's structures and on the perfect cell, with the atoms held. Those are the states that were stable in r²SCAN or might become so, and the hybrid hasn't tested any other charge. The valence-band top is the perfect cell's highest level, moved by r²SCAN's step from its k-point to the true top, and the gap of 0.4 eV is HSE06's by our DFT code. Spin–orbit coupling is left out, and may narrow that gap by up to a few tenths of an eV.", "As the Fermi level rises through the gap, the defect's charge goes from 0 to −1. (0/−1) is shallow: no deeper state of its hole was found, and a hydrogen-like model with a calculated band mass of 0.33 free-electron masses binds it by roughly 0.013 eV. No positive state was found to be stable in the gap.", "Counting from the valence-band top, the study from r²SCAN+rVV10's energies, in the same gap, has (0/−1) shallow, about 0.013 eV from the valence-band top by a hydrogen-like model.", "At a charge of −1, it has 4 Sb at 2.76 Å and 3 Zn at 3.09 to 3.12 Å, where Zn had 4 Sb at 2.69 to 2.78 Å and 1 Zn at 3.30 Å.", "In HSE06 some of the charge is in a band at a charge of 0, so that state is left out.", "These further numbers aren't settled. A state at a charge of 0 isn't counted, since some of the charge is in a band. If it is counted, then by HSE06's own states, at 0 and −1, (0/−1) lies 0.07 eV inside the valence band. The energy of so spread a hole depends on the cell. At its one k-point, the perfect crystal's highest filled level lies 0.30 eV below the valence-band top, and the hole gains up to 0.10 eV by exchange with itself.", "With so narrow a gap in r²SCAN the bands are far from parabolic, so the band mass is rough, and so is a shallow level's depth. Only the nearest neighbours are listed, so longer bonds may be left out.", "In r²SCAN+rVV10 the crystal's bands meet or nearly do, so its step to the valence-band top is rough.", "The remaining notes are on the crystal's structure and ground state.", "Learned potentials relaxed some other structures of this formula and put them higher, and DFT didn't calculate them, so one may still be lower.", "The ground state's bands, in r²SCAN+rVV10, touch or overlap only slightly, and that functional can close a real gap."]}, "run_times": {"this_property": ["Our DFT code, r²SCAN single point, 2 runs (5 atoms): 6 s (75 k-points) and 9 s (847 k-points) on 4 vCPUs (AMD EPYC).", "Our DFT code, r²SCAN single point with band energies, 2 runs (5 atoms, 375 k-points): 7 s (bands at 9 k-points) and 15 s (bands at 203 k-points) on 4 vCPUs (AMD EPYC).", "Our DFT code, r²SCAN single point with band energies (5 atoms, 375 k-points, bands at 679 k-points): 8 s on 16 vCPUs (AMD EPYC).", "Our DFT code, HSE06 single point with band energies, 4 runs (5 atoms, 144 k-points): from 32 s (bands at 1 k-point) to 52 s (bands at 4 k-points) on 16 vCPUs (AMD EPYC), summing to 3.0 min.", "Our DFT code, r²SCAN single point with band energies (5 atoms, 196 k-points, bands at 4 k-points): 6 s on 4 vCPUs (AMD EPYC).", "Our DFT code, r²SCAN DFPT permittivity and Born charges with their ground state (5 atoms, 75 k-points): 2.4 min on 4 vCPUs (AMD EPYC).", "Our DFT code, r²SCAN DFPT Γ-point phonons with their ground state (5 atoms, 75 k-points): 4.7 min on 4 vCPUs (AMD EPYC).", "pydefect, finite-size charge corrections, 8 runs: 2 to 3 s each on 4 vCPUs (AMD EPYC), summing to 17 s.", "Its runs, timed or not, include those on the perfect crystal, and the semilocal search for the defect's structures."]}}